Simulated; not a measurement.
{"formula": "Ca6CuGa5", "space_group": "Cmmm", "property": "plasma frequency and Fermi velocity", "method": {"name": "r²SCAN", "program": "The DFT code and BoltzTraP2 26.3.1", "known_error": "In our tests on 28 metals, its plasma frequencies missed the measured ones by 13% in the median and were mostly too high, most of all in the magnets Fe and FeSn, at 1.7 and 2.6 times the measured."}, "notes": ["BoltzTraP2 interpolated the bands from 11718 irreducible k-points. The sums over the Fermi surface are at 300 K, without spin–orbit coupling. The plasma frequency is Drude's, unscreened. All electrons are taken to have one mean free path λ, which isn't calculated. Correlations that make electrons heavier are left out."], "caution": "Some of these results are doubtful; see the notes after them.", "values": {"plasma_frequency_eV": 5.11, "rms_fermi_velocity_1e5_m_per_s": 6.83, "resistivity_times_mean_free_path_1e-16_ohm_m2": 14.0, "lowest_plasma_frequency_eV": 4.66, "highest_plasma_frequency_eV": 5.33, "resistivity_times_mean_free_path_along_best_axis_1e-16_ohm_m2": 12.8, "resistivity_times_mean_free_path_along_worst_axis_1e-16_ohm_m2": 16.5}, "structure": {"cell": {"a": 5.121, "b": 15.378, "c": 7.292}, "sites": [["Ca", "4k", 0, 0, 0.246], ["Ca", "8n", 0, 0.3359, 0.2488], ["Cu", "2b", 0.5, 0, 0], ["Ga", "2c", 0.5, 0, 0.5], ["Ga", "4i", 0, 0.1696, 0], ["Ga", "4j", 0, 0.1682, 0.5]], "relaxed_in": "r²SCAN", "starting_structure": "a calculated one from the Alexandria database"}, "ground_state": {"method": "r²SCAN", "program": "dft", "energy_above_hull_meV_per_atom": 80, "magnetic_order": "none"}, "notes_on_the_results": {"notes": ["The plasma frequency is 5.33 eV along a, 5.33 along b and 4.66 along c, with a root mean square of 5.11. On their own k-mesh, these sums have 0.51 states per eV and atom at the Fermi level.", "The resistivity times λ is 12.8 × 10⁻¹⁶ Ω m² along a, 13.2 along b and 16.5 along c, with a harmonic mean of 14.0.", "These figures aren't quite converged: between the two densest k-meshes that were used, the lowest, the middle and the highest plasma frequency differ by 0.28, 0.03 and 0.04 eV, and their root mean square by 2%.", "The remaining notes are on the crystal's structure and ground state.", "The crystal's relaxation began in space group P2/m with 12 atoms in the primitive cell, and ended within 0.03 Å of the higher symmetry of space group Cmmm."]}, "run_times": {"this_property": ["r²SCAN single point with band energies, 18 runs (12 atoms, 162 k-points): from 13 s (bands at 224 k-points) to 76 s (bands at 1,953 k-points) on 16 vCPUs (AMD EPYC), summing to 14 min.", "BoltzTraP2, band interpolation and Boltzmann transport, 4 runs (12 atoms, 8 bands): from 5 s (84 irreducible k-points) to 19 s (1,526 irreducible k-points) on 4 vCPUs (AMD EPYC), summing to 39 s.", "BoltzTraP2, band interpolation and Boltzmann transport, 2 runs (12 atoms, 8 bands): 46 s (4,124 irreducible k-points) and 8.1 min (11,718 irreducible k-points) on 32 vCPUs (Intel Xeon).", "Together these used 8.5 vCPU-hours."]}}